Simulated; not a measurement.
{"formula": "KHgCdF6", "space_group": "P312", "property": "magnetic ground state among collinear orders", "method": {"name": "r²SCAN", "program": "dft", "known_error": "On oxides and halides that come out as metals without a U in our tests, it told rightly whether a magnet has a net moment or is an antiferromagnet in 25 of 44, and gave moments to 32 of 38 that have no magnetic order. Its competing phases and elements may have used any of our builds. Put on one zero, their energies agreed within 0.13 meV per atom in nine of ten, but about one magnetic run in fifty ended in another state."}, "notes": ["The moments are spins alone, and a site's is that within a sphere whose radius is about 0.4 of its atom's shortest bond.", "The values with spin–orbit coupling rest on a further run, with no atom moved and the spins started along c. All the others leave it out.", "Without a U, r²SCAN can turn an insulating oxide or halide with moments into a metal.", "r²SCAN can give a metal moments that are too large, or that the real one lacks, and can choose the wrong order."], "caution": "Some of these results are doubtful; see the notes after them.", "structure": {"cell": {"a": 5.953, "c": 5.329}, "sites": [["K", "1a", 0, 0, 0], ["Hg", "1d", "1/3", "2/3", 0.5], ["Cd", "1f", "2/3", "1/3", 0.5], ["F", "6l", 0.0041, 0.3694, 0.7139]], "relaxed_in": "r²SCAN", "starting_structure": "a calculated one from the Alexandria database"}, "values": {"magnetic_order": "ferromagnetic", "kind_of_order_is_decided_in_this_method": false, "net_moment_μB_per_formula_unit": 1.0, "magnetisation_T": 0.071, "site_moments_μB": {"Hg": 0.28, "F": 0.12}, "spin_polarisation_at_fermi_level_percent": -100, "whole_band_gap_of_the_insulating_spin_eV": 4.11, "with_spin_orbit": {"sizes_of_spin_moments_μB": {"Hg": 0.29}, "net_spin_moment_μB_per_formula_unit": 0.97}, "without_it_on_the_same_k_points": {"sizes_of_spin_moments_μB": {"Hg": 0.28}, "net_spin_moment_μB_per_formula_unit": 1.0}, "list_of_orders": [{"order": "parallel spins", "energy_meV_per_magnetic_atom": 0}, {"order": "spins opposed in all of the Hg–Hg pairs at 5.33 Å and none at 5.95 Å", "energy_meV_per_magnetic_atom": 1.9}, {"order": "spins opposed in none of the Hg–Hg pairs at 5.33 Å and 1/3 at 5.95 Å", "energy_meV_per_magnetic_atom": 11.5}, {"order": "spins opposed in all of the Hg–Hg pairs at 5.33 Å and 2/3 at 5.95 Å", "energy_meV_per_magnetic_atom": 22}]}, "ground_state": {"method": "r²SCAN", "program": "dft", "energy_above_hull_meV_per_atom": 107}, "notes_on_the_results": {"notes": ["By their coarse meshes of k-points, the list's energies can be several meV off.", "The polarisation is averaged over about 0.1 eV, and is negative since it favours the minority spin.", "The magnetic order is undecided, since the lowest states are too close to rank with confidence. One of them has opposed spins and no net moment, and the values are for another.", "This is the lowest state found from eight collinear starts. The list's distances and energies, per Hg, are from rougher runs with fewer k-points, on the structure relaxed from parallel spins. With the full k-points, and relaxed only where that promised a gain, the best other state lies 2.1 meV per Hg higher. The list leaves out further states, from +22 up.", "The Hg ions lie on a symmetry axis and, by a rough count from the net moment, may have their d level partly filled. Uniform strains that split it led to no clearly lower state, but no run started from a Jahn–Teller distortion that alternates from ion to ion. So r²SCAN could have missed a gap that needs such a distortion, or an order of the orbitals or charges.", "It is a half-metal, with its gap in the majority spin."]}}